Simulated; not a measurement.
{"series": "A vacancy of O, in a stack of amorphous Al₂O₃ between W(110) electrodes with 6.2 more O per nm², by its depth", "what_changes": "its depth", "about": "These values are gathered from the members' own records, and the series may have further members that aren't given here. A pair of members is compared in the methods that have both. The methods disagree on it if two put it in opposite orders, each by more than any stated margin, and it's otherwise too close to tell if one is within that margin. Signs are counted likewise. A percentage is null where the mean size is within the margin. Agreement between methods doesn't show that they're right.", "quantities": [{"quantity": "the formation energy at the electrode's Fermi level, with atoms from their elements, in eV", "methods_and_checks": ["Plane-wave PAW DFT, with waves that fade out about a cutoff of 510 eV and end at 561, a shifted 2×2×1 k-mesh and 0.2 eV of Gaussian smearing, extrapolated to none. The meta-GGA r²SCAN relaxed all the atoms, and so did the screened hybrid HSE06 for a defect that was put over 3.5 Å into the oxide. The other values, with the meta-GGA LAK's and the GGA PBEsol's, are single points on r²SCAN's structures. Each functional's last run had a search for lower electronic states, and a free spin unless a note says otherwise. A hybrid gives the oxide the widest gap of these, and is the least suited to the metal. Against 10 measured barriers for electrons, in stacks with stoichiometric interfaces, HSE06 was 1.34 eV off on average (42% of their size), mostly too low. That failed our check, as it did no better between like cases than predicting no change. Against 8 measured barriers for electrons, in stacks with oxidised interfaces, HSE06 was 0.80 eV off on average (25% of their size), mostly too low. That failed our check, as it did no better between like cases than predicting no change. A defect's shift of the barrier had the measured sign in 9 of 9 cases in HSE06, as a median over sites, though 7 of those medians were under 0.1 eV. No formation energy or size of a shift was checked. The members also differ in their sites' own bonding. The cell is neutral, so any charge on the defect comes from the electrodes, whose Fermi level sets it. Every value is for this cell's 8.8 × 10¹³ defects per cm², with no correction to a lone defect. Inside the oxide that density favours smaller charges, lowers a positive defect's levels and raises a negative one's. No value has vibrations or temperature. "], "members": [{"member": "1.3 Å from the electrode's outer plane at interface 1, where O244 had three W and one Al", "note": "In r²SCAN the bonding also changed over 5 Å from the defect (Al126–O228, Al108–O123 and Al165–O228), which is particular to this model, and the bands' shifts include that dipole. Atoms there moved by up to 0.9 Å, so in another cell the energy could differ by half an eV or more. The barrier's shift is this form's, and not the defect's in general. In r²SCAN another form, in which no atom has left its site, is 0.75 eV higher, and at this cell's density shifts it by +0.08 eV instead of +0.18. So the bands' shifts may include about that much of the stack's own rearrangement.", "HSE06": 3.94, "LAK": 4.16, "r²SCAN": 4.29, "PBEsol": 4.14}, {"member": "3.8 Å from the electrode's outer plane at interface 1, in the amorphous Al₂O₃, where O157 had three Al", "note": "It's only metastable here: a relaxation in which the vacancy hopped or its surroundings rebonded gave a lower formation energy, of about 6.35 eV in r²SCAN. In HSE06 and r²SCAN the bonding also changed over 5 Å from the defect (5 bonds), which is particular to this model, and the bands' shifts include that dipole. Atoms there moved by up to 0.9 Å, so in another cell the energy could differ by half an eV or more. The barrier's shift is this form's, and not the defect's in general. In r²SCAN another form, in which no atom has left its site, is 0.31 eV higher, and at this cell's density shifts it by +0.00 eV instead of −0.71. So the bands' shifts may include about that much of the stack's own rearrangement.", "HSE06": 6.42, "LAK": 6.68, "r²SCAN": 6.78}, {"member": "5.4 Å from the electrode's outer plane at interface 1, in the amorphous Al₂O₃, where O195 had four Al", "note": "Its charge state is +2 in HSE06, LAK and r²SCAN. In HSE06 and r²SCAN the bonding also changed over 5 Å from the defect (O101–Al165, W78–O101 and O133–Al215), which is particular to this model, and the bands' shifts include that dipole. By a continuum model that is good to about a factor of two, with a charge of +2 its periodic copies raise the formation energy by roughly 0.2 eV, against a lone defect's between the same electrodes. So the bands' shifts may include about that much of the stack's own rearrangement.", "HSE06": 4.4, "LAK": 4.64, "r²SCAN": 4.75}, {"member": "7.5 Å from the electrode's outer plane at interface 1, in the amorphous Al₂O₃, where O100 had three Al", "note": "Its charge state is +2 in HSE06, LAK and r²SCAN. In HSE06 and r²SCAN the bonding also changed over 5 Å from the defect (6 bonds), which is particular to this model, and the bands' shifts include that dipole. Atoms there moved by up to 0.8 Å, so in another cell the energy could differ by half an eV or more. By a continuum model that is good to about a factor of two, with a charge of +2 its periodic copies raise the formation energy by roughly 0.4 eV, against a lone defect's between the same electrodes. So the bands' shifts may include about that much of the stack's own rearrangement.", "HSE06": 5.4, "LAK": 5.85, "r²SCAN": 5.75}, {"member": "9.5 Å from the electrode's outer plane at interface 2, in the amorphous Al₂O₃, where O123 had three Al", "note": "Its charge state is 0 in HSE06, LAK and r²SCAN.", "HSE06": 5.84, "LAK": 5.99, "r²SCAN": 6.09}, {"member": "7.9 Å from the electrode's outer plane at interface 2, in the amorphous Al₂O₃, where O144 had three Al", "note": "Its charge state is +2 in HSE06, LAK and r²SCAN. In HSE06 and r²SCAN the bonding also changed over 5 Å from the defect (7 bonds), which is particular to this model, and the bands' shifts include that dipole. Atoms there moved by up to 0.8 Å, so in another cell the energy could differ by half an eV or more. By a continuum model that is good to about a factor of two, with a charge of +2 its periodic copies raise the formation energy by roughly 0.5 eV, against a lone defect's between the same electrodes. So the bands' shifts may include about that much of the stack's own rearrangement.", "HSE06": 5.57, "LAK": 5.69, "r²SCAN": 5.91}, {"member": "5.7 Å from the electrode's outer plane at interface 2, in the amorphous Al₂O₃, where O125 had three Al", "note": "Its charge state is 0 in HSE06, LAK and r²SCAN.", "HSE06": 6.56, "LAK": 6.83, "r²SCAN": 6.87}, {"member": "3.6 Å from the electrode's outer plane at interface 2, in the amorphous Al₂O₃, where O83 had three Al", "note": "It's only metastable here: a relaxation in which the vacancy hopped or its surroundings rebonded gave a lower formation energy, of about 6.03 eV in r²SCAN.", "HSE06": 6.6, "LAK": 6.92, "r²SCAN": 6.91}, {"member": "1.4 Å from the electrode's outer plane at interface 2, where O259 had three W and one Al", "HSE06": 4.0, "LAK": 4.16, "r²SCAN": 4.24, "PBEsol": 4.09}], "agreement": {"margin": 0.05, "all methods": {"on_each_member's_sign": {"agree": 9, "disagree": 0}, "on_each_pair's_order": {"agree": 33, "disagree": 1, "too_close_to_tell": 2}}, "LAK against HSE06": {"on_each_member's_sign": {"agree": 9, "disagree": 0}, "on_each_pair's_order": {"agree": 33, "disagree": 1, "too_close_to_tell": 2}, "mean_difference": 0.243, "mean_absolute_difference_as_percent_of_the_mean_size": 4.5, "mean_absolute_difference_in_changes_between_members_as_percent_of_their_mean_size": 9.2}, "r²SCAN against HSE06": {"on_each_member's_sign": {"agree": 9, "disagree": 0}, "on_each_pair's_order": {"agree": 34, "disagree": 0, "too_close_to_tell": 2}, "mean_difference": 0.318, "mean_absolute_difference_as_percent_of_the_mean_size": 5.9, "mean_absolute_difference_in_changes_between_members_as_percent_of_their_mean_size": 3.9}, "PBEsol against HSE06": {"on_each_member's_sign": {"agree": 2, "disagree": 0}, "on_each_pair's_order": {"agree": 0, "disagree": 0, "too_close_to_tell": 1}, "mean_difference": 0.145, "mean_absolute_difference_as_percent_of_the_mean_size": 3.7, "mean_absolute_difference_in_changes_between_members_as_percent_of_their_mean_size": 183.3}}}, {"quantity": "the shift of the electron barrier at the nearer interface, in eV", "methods_and_checks": ["Plane-wave PAW DFT, with waves that fade out about a cutoff of 510 eV and end at 561, a shifted 2×2×1 k-mesh and 0.2 eV of Gaussian smearing, extrapolated to none. The meta-GGA r²SCAN relaxed all the atoms, and so did the screened hybrid HSE06 for a defect that was put over 3.5 Å into the oxide. The other values, with the meta-GGA LAK's and the GGA PBEsol's, are single points on r²SCAN's structures. Each functional's last run had a search for lower electronic states, and a free spin unless a note says otherwise. A hybrid gives the oxide the widest gap of these, and is the least suited to the metal. Against 10 measured barriers for electrons, in stacks with stoichiometric interfaces, HSE06 was 1.34 eV off on average (42% of their size), mostly too low. That failed our check, as it did no better between like cases than predicting no change. Against 8 measured barriers for electrons, in stacks with oxidised interfaces, HSE06 was 0.80 eV off on average (25% of their size), mostly too low. That failed our check, as it did no better between like cases than predicting no change. A defect's shift of the barrier had the measured sign in 9 of 9 cases in HSE06, as a median over sites, though 7 of those medians were under 0.1 eV. No formation energy or size of a shift was checked. The members also differ in their sites' own bonding. The cell is neutral, so any charge on the defect comes from the electrodes, whose Fermi level sets it. Every value is for this cell's 8.8 × 10¹³ defects per cm², with no correction to a lone defect. Inside the oxide that density favours smaller charges, lowers a positive defect's levels and raises a negative one's. No value has vibrations or temperature. "], "members": [{"member": "1.3 Å from the electrode's outer plane at interface 1, where O244 had three W and one Al", "note": "In r²SCAN the bonding also changed over 5 Å from the defect (Al126–O228, Al108–O123 and Al165–O228), which is particular to this model, and the bands' shifts include that dipole. Atoms there moved by up to 0.9 Å, so in another cell the energy could differ by half an eV or more. The barrier's shift is this form's, and not the defect's in general. In r²SCAN another form, in which no atom has left its site, is 0.75 eV higher, and at this cell's density shifts it by +0.08 eV instead of +0.18. So the bands' shifts may include about that much of the stack's own rearrangement.", "HSE06": 0.2}, {"member": "3.8 Å from the electrode's outer plane at interface 1, in the amorphous Al₂O₃, where O157 had three Al", "note": "It's only metastable here: a relaxation in which the vacancy hopped or its surroundings rebonded gave a lower formation energy, of about 6.35 eV in r²SCAN. In HSE06 and r²SCAN the bonding also changed over 5 Å from the defect (5 bonds), which is particular to this model, and the bands' shifts include that dipole. Atoms there moved by up to 0.9 Å, so in another cell the energy could differ by half an eV or more. The barrier's shift is this form's, and not the defect's in general. In r²SCAN another form, in which no atom has left its site, is 0.31 eV higher, and at this cell's density shifts it by +0.00 eV instead of −0.71. So the bands' shifts may include about that much of the stack's own rearrangement.", "HSE06": -0.7}, {"member": "3.6 Å from the electrode's outer plane at interface 2, in the amorphous Al₂O₃, where O83 had three Al", "note": "It's only metastable here: a relaxation in which the vacancy hopped or its surroundings rebonded gave a lower formation energy, of about 6.03 eV in r²SCAN.", "HSE06": -0.13, "LAK": -0.1, "r²SCAN": -0.11}, {"member": "1.4 Å from the electrode's outer plane at interface 2, where O259 had three W and one Al", "HSE06": -0.02, "LAK": -0.02, "r²SCAN": -0.03, "PBEsol": -0.02}]}]}